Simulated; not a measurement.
{"formula": "RbNiPuS3", "space_group": "Cmcm", "property": "electric field gradients and quadrupole couplings", "method": {"name": "r²SCAN", "program": "our DFT code", "known_error": "In our tests on 74 crystals, none a known magnet or with a U, 83 quadrupole couplings lay typically 10% from the measured ones, but small ones can be far off, and in four salts with nearly degenerate d orbitals Fe's Mössbauer splittings were mostly 1.6 to 3 times too large."}, "notes": ["The gradients are for atoms at rest. Vzz is the tensor's principal value of largest size. A coupling is the size of eQVzz/h, for the isotope's tabulated quadrupole moment Q (Stone, IAEA, INDC(NDS)-0833, 2021). A site's number counts its element's sites in the structure's order.", "Spin–orbit coupling is left out, which can move the gradients at and beside Pu. In our tests it moved some heavy elements' by next to nothing, and Bi's in Bi₂Se₃ by over half.", "The gradient at Ni is less sure than the known error says. In our repeats of gradients over 0.3 × 10²¹ V/m² that passed our other checks, our DFT code's and VASP's sizes differed by over a quarter at 17 of 48 sites of Ni and 12 of 44 of Ir, against 4% of all others.", "The gradients are those of the magnetic state, whose order, uneven filling of the orbitals or slight distortion can give a site a gradient or an asymmetry that the structure's symmetry forbids. Where it makes a site's atoms differ, the largest is given. An NQR line leaves out the hyperfine field of that order, which would split it.", "The remaining notes are on the crystal's structure and ground state.", "A partly filled 5f shell has several states in r²SCAN, and a calculation can end in one that is up to 0.1 eV per atom above the lowest, with another gap and another ranking of the magnetic orders.", "r²SCAN puts the filled 5f levels of plutonium too high and the empty ones too low, so the real gap may be much wider than r²SCAN's.", "r²SCAN can choose the wrong magnetic order, or give one to a crystal that really has none."], "caution": "The crystal's structure or ground state is in some doubt; see the notes after the results.", "structure": {"cell": {"a": 3.986, "b": 14.41, "c": 10.369}, "sites": [["Rb", "4c", 0, 0.2609, 0.25], ["Ni", "4c", 0, 0.5347, 0.25], ["Pu", "4a", 0, 0, 0], ["S", "4c", 0, 0.9512, 0.25], ["S", "8f", 0, 0.3812, 0.5658]], "relaxed_in": "r²SCAN", "starting_structure": "a calculated one from the Open Quantum Materials Database"}, "values": {"sites": {"Rb": {"Vzz_1e21_V_per_m2": 2.46, "asymmetry": 0.76, "Vzz_axis": "along a", "isotope": "87Rb", "quadrupole_coupling_size_MHz": 7.93, "highest_NQR_line_MHz": 4.33}, "Ni": {"Vzz_1e21_V_per_m2": -11.0, "asymmetry": 0.35, "isotope": "61Ni", "quadrupole_coupling_size_MHz": 43.2, "highest_NQR_line_MHz": 22.1}, "Pu": {"Vzz_1e21_V_per_m2": null}, "S1": {"Vzz_1e21_V_per_m2": -4.68, "asymmetry": 0.78, "isotope": "33S", "quadrupole_coupling_size_MHz": 7.85, "highest_NQR_line_MHz": 4.3}, "S2": {"Vzz_1e21_V_per_m2": 5.65, "asymmetry": 0.07, "isotope": "33S", "quadrupole_coupling_size_MHz": 9.48, "highest_NQR_line_MHz": 4.75}}}, "ground_state": {"method": "r²SCAN", "program": "our DFT code", "energy_above_hull_meV_per_atom": 0, "magnetic_order": "ferrimagnetic", "kind_of_order_is_decided_in_this_method": false}, "notes_on_the_results": {"notes": ["In 10²¹ V/m², Vzz comes out as −7.28 (asymmetry 0.07) at Pu. That isn't given as a value, since the f shell may be partly filled, and this calculation can't be relied on for which of its orbitals are filled.", "The remaining notes are on the crystal's structure and ground state.", "The ground state's moments on plutonium are the spins alone, without the orbital moments that spin–orbit coupling brings. The real moments on plutonium, and their order, may be quite different, or they may vanish.", "The magnetic order is undecided, since the lowest states are too close to rank with confidence."]}, "run_times": {"this_property": ["Our DFT code, r²SCAN single point with electric field gradients, 2 runs (12 atoms, spin-polarised): 65 s (320 k-points) and 3.1 min (648 k-points) on 16 vCPUs (Intel Xeon)."]}}